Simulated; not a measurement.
{"material": "amorphous SiO₂/largely crystalline HfO₂ with an oxide layer of 50% Al and 50% Na", "family": "dipole layers between amorphous silica and largely crystalline hafnia", "design": {"dopant": "Na", "codopant": "Al", "share": 50}, "added_cations_1e14_per_cm2": {"Al": 3.63, "Na": 3.63}, "method": "Learned potentials made this structure. NEP89 quenched the two films, and PET-MAD relaxed them, and then, with every mass set to 25 u, melted the middle of the stack at 5000 K, held it at 3200 K for 4.5 ps, cooled it to 1400 K in 9 ps and then to 100 K, and relaxed it. r²SCAN at 500 eV (PAW, Γ point, dipole correction) then relaxed it for up to 12 steps, towards 0.12 eV/Å. Atoms tagged 0 stayed where the potentials put them, and those tagged 2 moved as one body. The undoped stacks' and crystalline oxides' values were calculated beforehand in the DFT code, with the same PAW files. A threshold shift is the vacuum step of a blank, which is the same stack with a layer of HfO₂, less this stack's.", "check_against_measurements": "This method missed its check: for six elements, differences between mean shifts were 0.32 V off, where 0.25 was allowed and predicting no change gives 0.44. That supports a large change's direction, and not its size. The other quantities are unchecked. Measured with Al alone, in other stacks: +40 mV for each 10¹⁴/cm² (Suarez-Segovia et al., IEEE Electron Device Letters), and +0.12 V for 0.56 nm of its oxide (Zheng et al., IEEE Transactions on Electron Devices, 2022). No measured shift was compared for Na.", "limits": "There is no silicon channel, gate metal or fixed charge, and the layer was put at the interface by hand. The potentials have no explicit long-range electrostatics. PET-MAD's energies favour large dipoles more than r²SCAN's do, so it probably exaggerates differences between layers. The slab's free faces can set its gap. The melt's height is fixed by an assumed volume for each oxide, which the added thickness mostly repeats.", "note": "This is one small glass. Its step scatters from glass to glass by 0.6 to 1.2 V, depending on the layer, so only the mean of many is a prediction. A state's shares are as the DFT code divides it among the atoms, and another division would give other shares.", "zero_of_the_shifts": "The blank only adds HfO₂ to HfO₂, which should shift nothing, yet its vacuum step lies 0.26 ± 0.05 V from that of the stack with no layer, for an unknown cause. So the zero of these shifts is unsure by about that much, and those from the blank were mostly more negative than the measured ones.", "threshold_shift_of_all_cells_V": {"mean": -0.811, "standard_error": 0.077, "cells": 125, "mean_from_the_stack_with_no_layer": -0.545}, "r2SCAN": {"vacuum_step_hafnia_less_silica_eV": -0.122, "slab_gap_eV": 4.044, "highest_filled_state_shares": {"O": 0.95, "Si": 0.0, "Hf": 0.05, "Na": 0.0, "Al": 0.0}, "lowest_empty_state_shares": {"O": 0.64, "Si": 0.33, "Hf": 0.01, "Na": 0.02, "Al": 0.0}, "threshold_shift_V": -1.523, "largest_force_left_eV_per_angstrom": 0.096, "dopants": {"Al": {"effective_coordination_number": 4.15, "oxygen_bond_angstrom": 1.778, "share_of_its_oxygens_on_Si": 0.25, "share_of_its_oxygens_on_Hf": 0.69}, "Na": {"effective_coordination_number": 3.71, "oxygen_bond_angstrom": 2.328, "share_of_its_oxygens_on_Si": 0.65, "share_of_its_oxygens_on_Hf": 0.47}}, "Si_O_Si_bridges": 42, "oxygens_on_one_Si": 11, "O_O_bonds": 0}, "structure_from_the_learned_potentials": {"cell_angstrom": [10.5, 10.5, 28.0], "elements": "O Si Si O O Si Si O O Si O O Si O O O O O Si O O O O O O O O O Si O O Si O O O Si Si O O O Si O O O Si O O Si O O Si Si Si O Si O O O O Si O O Si Si Si O Si Si O O O O O O Hf O Hf Hf O O O O Hf Hf O Hf O O O O O O Hf Hf O O Hf Hf O O Hf O O Hf Hf O O O O Hf Hf O O Hf O O Hf O O O O O Hf O O Hf O Hf O Hf O O O O Hf O O O Hf O O O O Hf O Na O Al Na O Al Al O Na O O O O Al Na", "tags": "0111010000010110100011110101010100000000111101111010001110010101110110011122112221212211122212112211221222211112112111221212121112222212112211211111111111111111", "positions_angstrom": [[0.079, 10.281, 7.518], [8.058, 3.392, 11.481], [6.859, 5.795, 10.477], [0.834, 3.771, 9.699], [1.404, 2.57, 7.314], [6.601, 3.267, 8.93], [5.028, 10.358, 6.882], [2.867, 2.865, 5.204], [10.083, 4.404, 7.537], [9.795, 4.608, 5.926], [2.537, 8.238, 8.286], [7.75, 2.82, 9.973], [1.362, 2.436, 5.692], [8.595, 8.515, 11.967], [4.39, 0.362, 10.765], [9.0, 10.304, 5.358], [7.514, 7.146, 9.923], [5.268, 10.115, 8.461], [1.043, 3.939, 8.114], [8.203, 4.44, 5.575], [8.805, 9.197, 9.247], [5.552, 6.157, 11.378], [1.182, 1.663, 11.502], [0.786, 7.88, 10.378], [4.459, 1.349, 6.578], [9.504, 0.462, 12.517], [0.972, 0.906, 5.302], [4.311, 8.211, 10.313], [0.024, 10.211, 5.88], [2.04, 4.066, 12.035], [4.045, 9.175, 6.349], [4.357, 1.986, 10.461], [6.815, 3.069, 7.358], [0.403, 8.743, 5.359], [2.076, 5.134, 7.719], [9.358, 0.05, 8.57], [3.682, 5.298, 7.941], [0.218, 3.483, 5.165], [10.279, 6.094, 5.476], [7.656, 1.917, 5.239], [4.105, 6.651, 10.81], [3.914, 4.723, 13.837], [7.923, 5.011, 11.404], [2.948, 2.512, 9.899], [0.621, 7.326, 6.099], [3.75, 5.675, 9.54], [4.663, 2.787, 11.78], [5.088, 9.612, 9.996], [6.585, 9.514, 10.639], [2.228, 7.192, 5.888], [0.332, 9.588, 15.572], [4.264, 2.882, 6.05], [7.805, 0.562, 6.104], [8.265, 0.832, 7.649], [10.096, 1.38, 11.366], [5.381, 2.286, 9.263], [6.388, 4.861, 9.225], [6.435, 10.212, 6.099], [4.238, 3.925, 7.307], [2.587, 5.218, 13.056], [4.31, 6.599, 7.187], [1.329, 5.702, 13.979], [3.308, 7.849, 6.897], [1.75, 3.045, 10.843], [1.11, 7.883, 8.9], [9.837, 0.952, 9.819], [7.058, 3.302, 5.787], [7.949, 8.592, 10.507], [3.029, 6.48, 12.019], [5.545, 3.432, 5.17], [0.199, 7.421, 7.683], [9.569, 2.896, 11.726], [7.531, 5.702, 17.003], [4.545, 3.843, 19.207], [4.273, 3.785, 21.309], [0.391, 3.787, 22.783], [5.984, 9.1, 18.485], [8.561, 0.478, 17.273], [5.688, 5.54, 20.826], [3.159, 5.534, 21.021], [2.833, 0.283, 22.832], [10.191, 8.8, 14.285], [6.936, 2.034, 22.409], [0.539, 5.413, 18.718], [8.41, 5.535, 21.021], [6.937, 9.033, 22.41], [6.464, 4.08, 15.063], [1.629, 0.553, 18.265], [10.271, 5.941, 16.878], [8.082, 7.283, 22.833], [5.642, 3.788, 22.781], [5.686, 2.037, 20.824], [3.18, 4.047, 17.466], [1.688, 9.032, 22.411], [7.14, 2.799, 12.632], [1.72, 3.622, 18.798], [1.687, 5.533, 22.412], [4.274, 7.285, 21.31], [2.453, 8.621, 18.2], [9.49, 4.108, 15.116], [1.687, 2.034, 22.409], [0.392, 0.287, 22.783], [7.012, 0.489, 18.701], [9.524, 3.784, 21.309], [9.524, 7.286, 21.31], [0.391, 7.289, 22.785], [0.437, 2.038, 20.826], [10.298, 8.813, 16.993], [9.738, 0.264, 19.105], [8.654, 7.302, 17.507], [6.026, 5.462, 18.648], [3.16, 9.034, 21.021], [9.752, 3.914, 19.264], [7.943, 3.709, 16.324], [8.083, 0.283, 22.832], [2.327, 5.993, 18.129], [5.381, 3.239, 13.62], [4.424, 0.1, 19.112], [2.832, 7.281, 22.834], [3.159, 2.036, 21.02], [7.141, 7.305, 18.881], [8.409, 9.035, 21.021], [3.358, 10.322, 17.192], [2.833, 3.784, 22.835], [9.982, 7.306, 19.129], [9.523, 0.285, 21.308], [5.363, 0.187, 16.726], [5.512, 1.932, 18.559], [9.433, 2.33, 17.386], [4.272, 0.285, 21.308], [5.641, 0.289, 22.782], [0.438, 5.539, 20.827], [8.409, 2.036, 21.019], [5.641, 7.288, 22.785], [0.716, 9.248, 18.77], [0.438, 9.038, 20.825], [5.171, 1.432, 14.239], [9.92, 0.414, 15.67], [6.938, 5.533, 22.411], [5.688, 9.038, 20.826], [4.661, 7.234, 19.271], [6.776, 3.529, 18.126], [8.083, 3.783, 22.834], [0.357, 2.154, 18.737], [7.304, 10.032, 14.188], [6.316, 0.578, 12.364], [1.767, 4.045, 16.115], [8.812, 9.585, 13.402], [9.982, 2.135, 14.199], [7.667, 9.036, 17.105], [6.279, 0.539, 15.243], [3.588, 7.206, 17.892], [7.424, 1.65, 16.053], [5.523, 6.136, 15.235], [1.93, 9.851, 15.723], [4.576, 8.461, 17.05], [4.607, 5.632, 17.208], [3.844, 2.115, 17.332], [0.47, 4.994, 15.437], [0.4, 7.416, 12.526]]}, "structure_after_r2SCAN": {"cell_angstrom": [10.5, 10.5, 28.0], "elements": "O Si Si O O Si Si O O Si O O Si O O O O O Si O O O O O O O O O Si O O Si O O O Si Si O O O Si O O O Si O O Si O O Si Si Si O Si O O O O Si O O Si Si Si O Si Si O O O O O O Hf O Hf Hf O O O O Hf Hf O Hf O O O O O O Hf Hf O O Hf Hf O O Hf O O Hf Hf O O O O Hf Hf O O Hf O O Hf O O O O O Hf O O Hf O Hf O Hf O O O O Hf O O O Hf O O O O Hf O Na O Al Na O Al Al O Na O O O O Al Na", "tags": "0111010000010110100011110101010100000000111101111010001110010101110110011122112221212211122212112211221222211112112111221212121112222212112211211111111111111111", "positions_angstrom": [[0.079, 10.281, 7.518], [8.246, 3.347, 11.362], [7.006, 5.755, 10.467], [0.926, 3.753, 9.696], [1.404, 2.57, 7.314], [6.752, 3.253, 8.936], [5.028, 10.358, 6.882], [2.867, 2.865, 5.204], [10.083, 4.404, 7.537], [9.795, 4.608, 5.926], [2.537, 8.238, 8.286], [8.068, 2.908, 9.79], [1.362, 2.436, 5.692], [8.732, 8.492, 11.892], [4.462, 0.312, 10.77], [9.0, 10.304, 5.358], [7.665, 7.083, 9.874], [5.268, 10.115, 8.461], [1.043, 3.939, 8.114], [8.203, 4.44, 5.575], [8.824, 9.175, 9.183], [5.697, 6.156, 11.342], [1.375, 1.651, 11.408], [0.798, 7.828, 10.375], [4.459, 1.349, 6.578], [9.817, 0.4, 12.502], [0.972, 0.906, 5.302], [4.387, 8.17, 10.246], [0.024, 10.211, 5.88], [2.21, 4.078, 11.96], [4.045, 9.175, 6.349], [4.458, 1.94, 10.471], [6.815, 3.069, 7.358], [0.403, 8.743, 5.359], [2.076, 5.134, 7.719], [9.358, 0.05, 8.57], [3.682, 5.298, 7.941], [0.218, 3.483, 5.165], [10.279, 6.094, 5.476], [7.656, 1.917, 5.239], [4.243, 6.624, 10.77], [4.157, 4.673, 13.763], [8.073, 4.971, 11.393], [3.113, 2.523, 9.789], [0.621, 7.326, 6.099], [3.827, 5.636, 9.531], [4.593, 2.711, 11.828], [5.152, 9.576, 9.981], [6.652, 9.43, 10.595], [2.228, 7.192, 5.888], [0.713, 9.453, 15.377], [4.264, 2.882, 6.05], [7.805, 0.562, 6.104], [8.265, 0.832, 7.649], [10.289, 1.346, 11.336], [5.628, 2.22, 9.411], [6.477, 4.828, 9.241], [6.435, 10.212, 6.099], [4.238, 3.925, 7.307], [2.829, 5.181, 13.0], [4.31, 6.599, 7.187], [1.611, 5.691, 13.933], [3.308, 7.849, 6.897], [1.931, 3.045, 10.777], [1.117, 7.859, 8.901], [9.915, 0.905, 9.815], [7.058, 3.302, 5.787], [8.04, 8.54, 10.465], [3.206, 6.47, 11.995], [5.545, 3.432, 5.17], [0.199, 7.421, 7.683], [9.724, 2.841, 11.716], [7.88, 5.698, 16.734], [4.958, 3.829, 18.94], [4.726, 3.763, 21.057], [0.844, 3.766, 22.532], [6.401, 9.083, 18.268], [8.936, 0.512, 17.112], [6.141, 5.518, 20.575], [3.611, 5.512, 20.769], [3.285, 0.261, 22.58], [10.496, 8.685, 14.113], [7.389, 2.012, 22.158], [0.966, 5.382, 18.502], [8.863, 5.513, 20.77], [7.39, 9.011, 22.158], [6.827, 4.046, 14.8], [2.05, 0.521, 17.99], [10.589, 5.826, 16.702], [8.535, 7.261, 22.582], [6.094, 3.766, 22.53], [6.138, 2.015, 20.572], [3.579, 4.021, 17.221], [2.14, 9.01, 22.159], [7.178, 2.666, 12.314], [2.184, 3.616, 18.617], [2.14, 5.512, 22.16], [4.727, 7.263, 21.059], [2.898, 8.611, 18.007], [9.836, 4.044, 14.85], [2.14, 2.012, 22.158], [0.844, 0.265, 22.531], [7.428, 0.478, 18.535], [9.977, 3.763, 21.058], [9.976, 7.264, 21.058], [0.843, 7.267, 22.534], [0.889, 2.016, 20.574], [10.78, 8.619, 16.768], [10.186, 0.248, 18.85], [9.05, 7.261, 17.3], [6.424, 5.445, 18.392], [3.612, 9.012, 20.77], [10.197, 3.876, 19.009], [8.308, 3.701, 16.076], [8.535, 0.261, 22.58], [2.713, 5.985, 17.79], [5.592, 3.16, 13.529], [4.829, 0.084, 18.888], [3.285, 7.259, 22.582], [3.612, 2.014, 20.769], [7.565, 7.263, 18.67], [8.862, 9.013, 20.77], [3.755, 10.285, 16.961], [3.286, 3.762, 22.583], [10.414, 7.276, 18.904], [9.976, 0.263, 21.057], [5.807, 0.166, 16.619], [5.921, 1.905, 18.326], [9.886, 2.316, 17.115], [4.725, 0.263, 21.057], [6.093, 0.267, 22.53], [0.891, 5.517, 20.575], [8.862, 2.014, 20.768], [6.093, 7.266, 22.533], [1.135, 9.204, 18.522], [0.89, 9.016, 20.574], [5.447, 1.357, 14.175], [10.278, 0.26, 15.532], [7.39, 5.512, 22.159], [6.14, 9.016, 20.575], [5.078, 7.196, 19.002], [7.196, 3.498, 17.891], [8.536, 3.762, 22.582], [0.824, 2.143, 18.472], [7.583, 9.955, 14.069], [6.457, 0.424, 12.312], [2.057, 3.877, 15.959], [9.1, 9.52, 13.32], [10.599, 2.035, 14.22], [8.123, 9.034, 16.934], [6.644, 0.51, 15.114], [4.001, 7.181, 17.62], [7.8, 1.647, 15.845], [5.983, 6.172, 15.01], [2.308, 9.766, 15.482], [4.993, 8.443, 16.793], [5.009, 5.604, 16.939], [4.253, 2.097, 17.072], [0.787, 4.893, 15.312], [0.594, 7.244, 12.482]]}, "run_times": ["melt and quench of 2 cells with the learned potential PET-MAD, 64 runs (160 atoms): 2,497 to 6,176 s each on 4 vCPUs (AMD EPYC, Intel Xeon).", "r²SCAN relaxation, 125 runs (160 atoms): 102 to 936 s each on 16 vCPUs (AMD EPYC, Intel Xeon).", "HSE06 single point, 4 runs (160 atoms): 386 to 855 s each on 16 vCPUs (AMD EPYC, Intel Xeon)."]}